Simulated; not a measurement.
{"formula": "SrBr2·2H2O", "space_group": "C2/m", "property": "effective masses", "method": {"name": "r²SCAN+rVV10 without spin–orbit coupling or phonons, as the bare bands' conductivity masses, averaged over each edge's carriers at 300 K", "program": "The DFT code and BoltzTraP2 26.3.1", "known_error": "In our tests against HSE06 with spin–orbit coupling, r²SCAN's mean masses were 8% off for the electrons of 12 semiconductors and 13% off for the holes of nine, which were mostly too light."}, "notes": ["A carrier's mass is the harmonic mean over directions.", "The distance to the next band is the least at one k-point, among the states within 0.1 eV of the edge.", "Values are capped at 50 mₑ. A heavier mass is only rough, and the interpolation's noise can make it far too light.", "Coordinates of k are in the reciprocal axes of the conventional cell.", "The remaining notes are on the crystal's structure and ground state.", "The gap in r²SCAN+rVV10 is typically 20 to 30% too narrow, by our tests."], "caution": "Some of these results are doubtful; see the notes after them.", "values": {"electron_mass_mₑ": 0.41, "electron_masses_by_direction_mₑ": {"at 26° from [101]": 0.37, "along b": 0.4, "at 6° from [10−1]": 0.45}, "electron_density_of_states_mass_mₑ": 0.4, "effective_density_of_conduction_states_at_300_K_per_cm3": 6.4e+18, "conduction_bottom_at": "Γ", "distance_to_the_next_conduction_band_eV": 0.9, "hole_mass_mₑ": 1.4, "hole_masses_by_direction_mₑ": {"at 12° from a": 0.52, "at 12° from the normal to the ab plane": 4.0, "along b": "over 50"}, "hole_density_of_states_mass_mₑ": 4.3, "effective_density_of_valence_states_at_300_K_per_cm3": 2.3e+20, "valence_top_at": "zone-boundary point k = (0, 1, 0)", "distance_to_the_next_valence_band_eV": 0.2}, "structure": {"cell": {"a": 8.001, "b": 9.284, "c": 4.447, "beta": 97.86}, "sites": [["Sr", "2a", 0, 0, 0], ["O", "4g", 0, 0.2663, 0], ["H", "8j", 0.0656, 0.3297, 0.1452], ["Br", "4i", 0.2621, 0, 0.5582]], "relaxed_in": "r²SCAN+rVV10", "starting_structure": "a calculated one, made by putting other elements into a structure from the Materials Project or the Crystallography Open Database and relaxing it with the learned potential PET-OMat"}, "ground_state": {"method": "r²SCAN+rVV10", "program": "dft", "energy_above_hull_meV_per_atom": 53, "magnetic_order": "none"}, "notes_on_the_results": {"notes": ["Holes, whose edge lies at the zone-boundary point k = (0, 1, 0): 0.52 mₑ at 12° from a, 4.04 at 12° from the normal to the ab plane and 170 along b, with a harmonic mean of 1.37. Their density-of-states mass, with all bands and valleys, is 4.32 mₑ. At the edge's own wavevector, the next band lies 0.33 eV lower. Among the states within 0.1 eV of the edge, that vertical distance falls to about 0.20 eV.", "With spin–orbit coupling the valence top is at Γ, so the holes' masses may differ from these.", "The remaining notes are on the crystal's structure and ground state.", "The crystal lies 53 meV per atom above another structure of this formula, one built by analogy with a form of BaO₂H₄Br₂, in space group C2/c."]}, "run_times": {"this_property": ["r²SCAN+rVV10 single point with band energies, 5 runs (9 atoms, 64 k-points): from 5 s (bands at 265 k-points) to 10 s (bands at 320 k-points) on 16 vCPUs (Intel Xeon), summing to 40 s.", "BoltzTraP2, band interpolation and Boltzmann transport (9 atoms, 5 bands, 620 irreducible k-points): 7 s on 4 vCPUs (Intel Xeon).", "Together these used 11 vCPU-minutes."]}}